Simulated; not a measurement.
{"formula": "Co5Si", "space_group": "Cmmm", "property": "Bader charges", "method": {"name": "r²SCAN, with Bader's analysis of the density", "program": "our DFT code", "known_error": "In our tests on over 100 crystals, our DFT code's and VASP's mean charges of an element differed by 0.01 e in the median, and by about 0.3 e at most, in perchlorates, where our DFT code's match a calculation with all the electrons."}, "notes": ["Sites are numbered by element in the order of the structure's list, and are given only where an element's atoms differ by 0.05 e or more.", "A Bader charge is not an oxidation state: in a salt it's usually smaller, and in an alloy it also counts how the atoms share the space.", "Our own script averages the atoms' charges, and gives any maximum of the density on a bond between two like atoms of a non-metal or metalloid to those atoms.", "Electrons between the atoms, as in an electride, count as an atom's unless the density has a maximum there.", "The remaining notes are on the crystal's structure and ground state.", "r²SCAN puts the magnetic metals Cr, Fe and Co too low in energy beside many of their compounds, so one that has been made can seem unstable, most of all where that element is among its competing phases.", "r²SCAN can give a metal moments that are too large, or that the real one lacks, and can choose the wrong order."], "caution": "The crystal's structure or ground state is in some doubt; see the notes after the results.", "values": {"mean_charges_e": {"Co": -0.05, "Si": 0.27}, "charges_of_unlike_sites_e": {"Co1": -0.2, "Co2": 0.09, "Co3": -0.12}, "mean_basin_volumes_Å3": {"Co": 10.8, "Si": 11.1}}, "structure": {"cell": {"a": 2.793, "b": 11.865, "c": 3.928}, "sites": [["Co", "2a", 0, 0, 0], ["Co", "4i", 0, 0.3311, 0], ["Co", "4j", 0, 0.1619, 0.5], ["Si", "2c", 0.5, 0, 0.5]], "relaxed_in": "r²SCAN", "starting_structure": "a calculated one from the Alexandria database"}, "ground_state": {"method": "r²SCAN", "program": "our DFT code", "energy_above_hull_meV_per_atom": 23, "magnetic_order": "ferromagnetic"}, "notes_on_the_results": {"notes": ["The remaining notes are on the crystal's structure and ground state.", "The crystal's relaxation moved far from the starting structure.", "The crystal's relaxation began in space group Amm2 with 6 atoms in the primitive cell, and ended within 0.03 Å of the higher symmetry of space group Cmmm."]}, "run_times": {"this_property": ["Our DFT code, r²SCAN single point with Bader charges (6 atoms, 1,512 k-points, spin-polarised): 34 s on 16 vCPUs (AMD EPYC)."]}}